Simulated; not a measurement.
{"formula": "TmPO4", "space_group": "I4_1/amd", "property": "the electronic and static permittivities, Born charges and optical vibrations at Γ", "method": {"name": "the dielectric response, starting from the crystal as relaxed in B3LYP", "program": "our DFT code", "run_in": "B3LYP", "as_run": ["Our DFT code calculated the response to a field and the vibrations at Γ by perturbation theory in B3LYP, for the relaxed crystal."], "by_quantity": ["birefringence: B3LYP, of the electrons alone, at long wavelengths; in size", "refractive index: B3LYP, of the electrons alone, at long wavelengths"], "in_general": "Perturbation theory gives the electronic permittivity and, except in most magnets, the Born charges. Where it can't take the ground state's functional, another stands in. Harmonic vibrations give the ions' part. Against measurements, r²SCAN's electronic permittivity was typically 5% off (HSE06's 2%), at worst 31% high or 66% low, and the top frequency 3%. Across 120 crystals, r²SCAN's static permittivity was typically 4% off below 20, and 21% above. Our DFT code gives the electrons' response and force constants. A repeat uses VASP. Our own scripts take slopes where runs give only forces or Berry phases, impose symmetry and sum rules, find the modes, and apply Gonze and Lee's formulas.", "caveats": ["Our PAW files hold the 4f electrons of Tm in the core, as those of a trivalent ion, so its 4f moments and levels are left out unless a method treats that shell by name."]}, "notes": ["Our DFT code calculated the response to a field and the vibrations at Γ by perturbation theory in B3LYP, for the relaxed crystal."], "structure": {"origin_choice": 2, "cell": {"a": 6.866, "c": 5.993}, "sites": [["Tm", "4a", 0, 0.75, 0.125], ["P", "4b", 0, 0.25, 0.375], ["O", "16h", 0, 0.0752, 0.2135]], "relaxed_in": "B3LYP", "starting_structure": "a measured one from the Crystallography Open Database"}, "values": {"electronic_permittivity": 2.99, "static_permittivity": 8.7, "refractive_index": 1.73, "birefringence": 0.095, "lowest_optical_vibration_at_Γ_in_cm⁻¹": 132, "highest_vibration_at_Γ_without_the_longitudinal_shift_in_cm⁻¹": 1055, "highest_vibration_at_Γ_with_the_longitudinal_shift_in_cm⁻¹": 1185}, "notes_on_the_results": {"notes": ["Electronic permittivity ε∞, with the ions held: 2.88 in the plane of a and b and 3.21 along c, with a mean of 2.99. Well below the gap and above the vibrations, the mean gives a refractive index of 1.730, and the birefringence is 0.095, with the higher index for a field along c.", "Born charges in e, as means over directions: Tm +3.87, P +3.72 (principal values +3.40, +3.40 and +4.36), O −1.90 (principal values −2.85, −1.78 and −1.06).", "Static permittivity, with the ions free and the cell held: 8.33 in the plane of a and b and 9.50 along c, with a mean of 8.72. Of the 5.72 that the ions add to the mean, 2.86 comes from the vibration at 192 cm⁻¹ (kinetic energy 47% O, 35% Tm and 18% P), 1.71 from that at 256 cm⁻¹ (55% O, 35% Tm and 10% P) and 0.52 from that at 980 cm⁻¹ (58% O and 42% P). The polar vibrations' mean frequency, weighted by what each adds and taken over inverse squares, is 232 cm⁻¹.", "Optical vibrations at Γ, without the longitudinal shift, run from 132 to 1055 cm⁻¹, and number 33. The lowest one's kinetic energy is 86% Tm, and the highest one's 60% O and 40% P. With the field that a long polar wave brings, the highest frequency in any direction is 1185 cm⁻¹, and that vibration's kinetic energy is 52% O and 47% P."]}, "run_times": {"this_calculation": ["Our DFT code, B3LYP DFPT Γ-point phonons with their ground state (12 atoms, 4×4×4 k-mesh): 11 min on 16 vCPUs (Intel Xeon).", "Our DFT code, B3LYP single point (12 atoms, 3×3×3 k-mesh): 26 s on 16 vCPUs (Intel Xeon).", "Our DFT code, B3LYP DFPT permittivity and Born charges with their ground state (12 atoms, 3×3×3 k-mesh): 60 s on 16 vCPUs (Intel Xeon).", "Together these used 3.3 vCPU-hours."]}}